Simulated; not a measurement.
{"formula": "Sr2IrAuN", "space_group": "P4/mmm", "property": "relaxed structure and formation energy", "method": {"name": "r²SCAN", "program": "our DFT code", "known_error": "On compounds other than oxides and halides in our tests, it missed measured formation enthalpies by 0.06 eV per atom and volumes by 1.6% on average. Its competing phases and elements may have used one too. Put on one zero, their energies agreed within 0.13 meV per atom in nine of ten, but about one magnetic run in fifty ended in another state."}, "notes": ["A learned potential took the relaxation's first steps, and DFT finished it. No distortion of lower symmetry was looked for, except any that an order of spins or orbitals brings, so the crystal may be unstable against one.", "The values with spin–orbit coupling rest on a further run, with no atom moved. All the others leave it out. In our tests on six compounds, our DFT code and VASP differed by 0.01 eV per atom on average in the coupling's effect on the formation energy.", "The hull is built from a list of measured and predicted phases of these elements, in the same method. Most of those were relaxed by a learned potential and then loosely by DFT, which in a few left the potential's cell as it was.", "In our tests the cohesive energies of 22 transition metals missed by 0.4 eV per atom on average, and a compound carries its elements' errors in proportion.", "The states at the Fermi level are averaged over about 0.1 eV.", "The formation energy is relative to fcc Sr (ferromagnetic in r²SCAN, unlike the real metal; the moments lower that metal by about 8 meV per Sr atom), fcc Ir, fcc Au and N₂ molecules.", "Our list of phases has no other structure of this formula, so none was compared."], "structure": {"cell": {"a": 5.418, "c": 3.759}, "sites": [["Sr", "2e", 0, 0.5, 0.5], ["Ir", "1a", 0, 0, 0], ["Au", "1c", 0.5, 0.5, 0], ["N", "1b", 0, 0, 0.5]], "relaxed_in": "r²SCAN", "before_relaxation": {"source": "a calculated one from the Open Quantum Materials Database", "space_group": "P4/mmm", "cell": {"a": 5.45, "c": 3.787}, "sites": [["Sr", "2e", 0, 0.5, 0.5], ["Ir", "1a", 0, 0, 0], ["Au", "1c", 0.5, 0.5, 0], ["N", "1b", 0, 0, 0.5]]}}, "values": {"formation_energy_eV_per_atom": -0.789, "energy_above_hull_meV_per_atom": 0, "cohesive_energy_eV_per_atom": 4.57, "band_gap_eV": 0.0, "states_at_fermi_level_per_eV_per_atom": 0.36, "unenhanced_sommerfeld_coefficient_mJ_per_K2_per_mol_of_atoms": 0.86, "density_g_per_cm3": 8.7, "volume_Å3_per_atom": 22.07, "magnetic_order": "none", "formation_energy_with_spin_orbit_eV_per_atom": -0.776, "band_gap_with_spin_orbit_eV": 0.0, "states_at_fermi_level_with_spin_orbit_per_eV_per_atom": 0.37, "dimensions_of_bonding": 3, "is_polar": false, "nearest_neighbours_Å": {"Ir–N": 1.88, "Sr–N": 2.71, "Sr–Au": 3.3}, "neighbours": {"Sr": "2 N at 2.71 Å (180° apart), 4 Ir at 3.30 Å and 4 Au at 3.30 Å", "Ir": "2 N at 1.88 Å (180° apart) and 8 Sr at 3.30 Å", "Au": "8 Sr at 3.30 Å", "N": "2 Ir at 1.88 Å (180° apart) and 4 Sr at 2.71 Å [NIr₂Sr₄ octahedron]"}, "shortest_distances_of_other_pairs_Å": {"Sr–Sr": 3.76, "Ir–Ir": 3.76, "Au–Au": 3.76, "Ir–Au": 3.83}, "lowest_mixture_of_other_formulas": [{"formula": "SrIrN", "space_group": "P4_2/mmc", "share_of_atoms": 0.6, "formation_energy_eV_per_atom": -0.721, "structure_is_from": "OQMD"}, {"formula": "SrAu", "space_group": "P2_1/m", "share_of_atoms": 0.4, "formation_energy_eV_per_atom": -0.822, "structure_is_from": "the Materials Project"}], "energy_above_that_mixture_meV_per_atom": -27}, "notes_on_the_results": {"notes": ["The relaxed crystal is itself among the listed phases, one from OQMD.", "No lower state came from starting with parallel spins."]}, "run_times": {"relaxation_and_ground_state": ["The learned potential PET-MAD, first guess at the structure, which DFT may not use (5 atoms): 13 s on 4 vCPUs (AMD EPYC).", "Our DFT code, r²SCAN single point, 5 runs (5 atoms): from 9 s (300 k-points, light settings) to 11 s (300 k-points, spin-polarised, light settings) on 4 vCPUs (AMD EPYC), summing to 51 s.", "Our DFT code, r²SCAN relaxation (5 atoms, 320 k-points, 5 steps): 14 s on 4 vCPUs (AMD EPYC).", "Our DFT code, r²SCAN single point with band energies (5 atoms, 384 k-points, bands at 184 k-points): 10 s on 4 vCPUs (AMD EPYC).", "Our DFT code, r²SCAN single point with density of states (5 atoms, 250 k-points, 2,000-point k-mesh for the density of states): 14 s on 4 vCPUs (AMD EPYC).", "Our DFT code, r²SCAN+SOC single point with density of states (5 atoms, 250 k-points, 2,000-point k-mesh for the density of states): 15 s on 16 vCPUs (AMD EPYC).", "Together these used 11 vCPU-minutes."]}}